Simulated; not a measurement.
{"formula": "SrZn2AsN", "space_group": "Cmcm", "property": "orbital make-up of the electronic states", "method": {"name": "r²SCAN, with Löwdin's projections of the states", "program": "our DFT code", "known_error": "In our tests on 61 crystals, our DFT code and VASP agreed within 0.05 eV on a centre and 1 point on a share nine times in ten, but another choice of orbitals often changes a share by 10 to 60% of itself, and typically moves a centre by 0.1 eV, or by 0.3 for an early metal's d and 0.7 for a metal's p."}, "notes": ["Our DFT code projects the states on free atoms' orbitals, made orthogonal by Löwdin's method, and our own script averages over energy, so counts and shares are approximate.", "A shell's centre is the mean energy of the middle 80% of its filled states, over all its element's atoms, and its marks are the means around their 10% and 90% points. Its count includes its share of the bonds, so a formally empty shell has one too.", "What a shell has below the lowest energy that is counted, as in the 2s bands of N, O and F, is left out, so its count can be short.", "In our tests against measurement (in arXiv:1505.05245 and arXiv:2007.11150), r²SCAN put the d states of Zn and Cd 1.6 to 3.2 eV too high.", "Energies are from the valence-band top, and states are counted down to −12 eV, or −17 for Zn 3d and As 4s. A shell may have gaps between its marks, so its centre is a mean and needn't be a level. Weight in a distant band can pull a mark far out, and the centre too.", "The shares of the highest filled and the lowest empty state are means over any states that are degenerate with them. Those within 0.3 eV can differ, since a flatter band nearby can outweigh that state.", "The empty d shell of Sr is projected on for the shares, and not for the counts.", "The d shell of Sr is wide enough to take in part of the neighbours' states, so its weight in the filled states can be too high."], "caution": "Some of these results are doubtful; see the notes after them.", "structure": {"cell": {"a": 3.914, "b": 12.278, "c": 7.298}, "sites": [["Sr", "4c", 0, 0.4609, 0.25], ["Zn", "8f", 0, 0.1503, 0.0591], ["As", "4c", 0, 0.7319, 0.25], ["N", "4a", 0, 0, 0]], "relaxed_in": "r²SCAN", "starting_structure": "a calculated one from the Alexandria database"}, "values": {"filled_shells": {"Zn 3d": {"electrons_per_atom": 10.0, "centre_eV": -7.58, "lower_mark_eV": -8.0, "upper_mark_eV": -7.0}, "As 4s": {"electrons_per_atom": 1.8, "centre_eV": -11.4, "lower_mark_eV": -12.3, "upper_mark_eV": -6.2}, "As 4p": {"electrons_per_atom": 4.7, "centre_eV": -3.3, "lower_mark_eV": -6.6, "upper_mark_eV": -1.1}, "N 2p": {"electrons_per_atom": 4.9, "centre_eV": -2.21, "lower_mark_eV": -6.0, "upper_mark_eV": -0.9}}, "shares_within_0.3_eV_of_the_valence_band_top_percent": {"As 4p": 50, "N 2p": 41, "Zn 3d": 5, "Sr 4d": 1, "the rest": 3}, "shares_within_0.3_eV_of_the_conduction_band_bottom_percent": {"Sr 4d": 17, "As 4s": 5, "As 4p": 5, "N 2p": 4, "Zn 3d": 1, "the rest": 68}, "shares_of_the_highest_filled_state_percent": {"As 4p": 62, "N 2p": 30, "Zn 3d": 5, "Sr 4d": 1, "the rest": 2}, "shares_of_the_lowest_empty_state_percent": {"Sr 4d": 18, "As 4s": 5, "As 4p": 3, "N 2p": 2, "Zn 3d": 1, "the rest": 71}}, "ground_state": {"method": "r²SCAN", "program": "our DFT code", "energy_above_hull_meV_per_atom": 48, "magnetic_order": "none"}, "notes_on_the_results": {"notes": ["The rest of the states lies in shells that aren't named, such as most elements' outer s, or in no orbital, as between the atoms. At the conduction-band bottom it is so large that the named shells are a poor description. Most metals' empty p shells aren't projected on, so their neighbours' counts and shares take in part of that weight.", "The remaining notes are on the crystal's structure and ground state.", "In r²SCAN, a gap as narrow as this crystal's is often half the real one, or less."]}, "run_times": {"this_property": ["Our DFT code, r²SCAN single point with density of states, 2 runs (10 atoms, 256 k-points, 1,800-point k-mesh for the density of states): 27 to 29 s each on 16 vCPUs (AMD EPYC).", "Of these, the runs added for the analysis of the shells (methods run: r²SCAN) used 7.2 vCPU-minutes.", "Of these, the runs added for the analysis of the band edges (methods run: r²SCAN) used 7.7 vCPU-minutes.", "A calculation may also rest on runs that weren't added for it."]}}